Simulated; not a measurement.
{"formula": "Tl6In3Br14", "space_group": "P3", "property": "Bader charges", "method": {"name": "r²SCAN+rVV10, with Bader's analysis of the density", "program": "our DFT code", "known_error": "In our tests on over 100 crystals, our DFT code's and VASP's mean charges of an element differed by 0.01 e in the median, and by about 0.3 e at most, in perchlorates, where our DFT code's match a calculation with all the electrons."}, "notes": ["Sites are numbered by element in the order of the structure's list, and are given only where an element's atoms differ by 0.05 e or more.", "A Bader charge is not an oxidation state: in a salt it's usually smaller, and in an alloy it also counts how the atoms share the space.", "Our own script averages the atoms' charges, and gives any maximum of the density on a bond between two like atoms of a non-metal or metalloid to those atoms.", "The values leave out spin–orbit coupling.", "The remaining notes are on the crystal's structure and ground state.", "r²SCAN+rVV10 can choose the wrong magnetic order, or give one to a crystal that really has none."], "caution": "The crystal's structure or ground state is in some doubt; see the notes after the results.", "structure": {"cell": {"a": 11.803, "c": 6.473}, "sites": [["Tl", "3d", 0.0154, 0.4617, 0], ["Tl", "3d", 0.3174, 0.2007, 0.5255], ["In", "1a", 0, 0, 0.0985], ["In", "1b", "1/3", "2/3", 0.5834], ["In", "1c", "2/3", "1/3", 0.2557], ["Br", "1a", 0, 0, 0.7088], ["Br", "1b", "1/3", "2/3", 0.195], ["Br", "3d", 0.0918, 0.232, 0.2252], ["Br", "3d", 0.1908, 0.7552, 0.7149], ["Br", "3d", 0.4263, 0.2454, 0.017], ["Br", "3d", 0.5165, 0.0921, 0.4936]], "relaxed_in": "r²SCAN+rVV10", "starting_structure": "a calculated one from the Alexandria database"}, "values": {"mean_charges_e": {"Tl": 0.7, "In": 1.34, "Br": -0.58}, "charges_of_unlike_sites_e": {"In1": 1.45, "In2": 1.45, "In3": 1.1, "Br1": -0.57, "Br2": -0.56, "Br3": -0.54, "Br4": -0.54, "Br5": -0.63, "Br6": -0.63}, "mean_basin_volumes_Å3": {"Tl": 31.4, "In": 19.2, "Br": 38.0}}, "ground_state": {"method": "r²SCAN+rVV10", "program": "our DFT code", "energy_above_hull_meV_per_atom": 45, "magnetic_order": "antiferromagnetic"}, "notes_on_the_results": {"notes": ["The remaining notes are on the crystal's structure and ground state.", "The ground state's band edges weren't searched for again with spin–orbit coupling, so its gap with that may be too wide.", "In r²SCAN+rVV10, a gap as narrow as this crystal's is often half the real one, or less."]}, "run_times": {"this_property": ["Our DFT code, r²SCAN+rVV10 single point with Bader charges (46 atoms, 36 k-points, spin-polarised): 6.6 min on 16 vCPUs (Intel Xeon)."]}}